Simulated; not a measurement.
{"formula": "Na2Te2O5", "space_group": "C2/c", "property": "point defect", "of": {"defect": "Cl on O's site", "site": ["O", "8f", 0.1459, 0.4958, 0.248]}, "method": {"name": "DD-RSH-CAM supercell at one k-point, with the atoms held where r²SCAN left them after a search in PBEsol, and corrected for its size", "program": "VASP 6.6.1, with our DFT code for the band gap and the permittivities, and pydefect 0.10.1 for the correction", "known_error": "Seventeen donors' levels were 0.19 eV from measured ones on average, but the six deeper than 0.1 eV were 0.4 off and the worst 1.7."}, "notes": ["VASP then ran DD-RSH-CAM on six of the defect's structures and on the perfect cell, with the atoms held. Those are the states that were stable in r²SCAN or might become so, and the hybrid hasn't tested any other charge. The valence-band top is the perfect cell's highest level, moved by r²SCAN's step from its k-point to the true top, and the gap of 5.4 eV is DD-RSH-CAM's by our DFT code. These values leave out spin–orbit coupling, which narrows the ground state's gap by 0.04 eV. DD-RSH-CAM's share of exact exchange falls from 100% at short range to 28% at long range, which is the inverse of the crystal's electronic permittivity, and is half way between at 0.4 Å.", "A charge more negative than −1 would be unusual for this defect, and isn't counted. Its last electrons may be trapped on the host's atoms beside it.", "Only the nearest neighbours are listed, so longer bonds may be left out.", "In our tests on nine oxides of Zn, Cd or main-group metals, DD-RSH-CAM's gap was always wider than the measured one, by 0.7 eV on average. So this gap may be too wide, and levels may lie nearer one edge or both than is given.", "The remaining notes are on the crystal's structure and ground state.", "The gap in r²SCAN is typically 20 to 30% too narrow, by our tests."], "caution": "Some of these results are doubtful; see the notes after them.", "structure": {"cell": {"a": 23.513, "b": 4.894, "c": 9.741, "beta": 102.63}, "sites": [["Na", "8f", 0.0511, 0.0174, 0.4111], ["Na", "8f", 0.1709, 0.0068, 0.706], ["Te", "8f", 0.06, 0.4954, 0.1779], ["Te", "8f", 0.1896, 0.4114, 0.4537], ["O", "8f", 0.046, 0.47, 0.861], ["O", "8f", 0.0523, 0.1194, 0.1549], ["O", "8f", 0.1459, 0.4958, 0.248], ["O", "8f", 0.1475, 0.0989, 0.4621], ["O", "8f", 0.2469, 0.252, 0.3654]], "relaxed_in": "r²SCAN", "starting_structure": "a measured one from the Crystallography Open Database"}, "values": {"host_band_gap_eV": 5.4, "stable_charges": [1, -1], "further_charges_may_be_stable": true, "transition_levels": [{"charges": "+1/-1", "above_valence_band_eV": 3.9, "below_conduction_band_eV": 1.49}]}, "ground_state": {"method": "r²SCAN", "program": "our DFT code", "energy_above_hull_meV_per_atom": 0, "magnetic_order": "none"}, "notes_on_the_results": {"notes": ["Charges from +1 to −3 were calculated, in a supercell of 72 atoms whose images lie 9.8 Å apart. There, at one mean-value k-point, away from Γ, VASP relaxed 22 defect structures with PBEsol, and then, with r²SCAN, the best at each charge that the defect held. A relaxation stops, often at its first step in the second functional, once it is predicted to gain under 4 meV more in the first or 8 meV in the second, and that gain is counted. One that runs out of steps may have up to 50 meV left. The size correction (after Kumagai and Oba) uses a static permittivity of 6 to 40 by axis. Of three sites it is on the one that is lowest at a charge of +1, by 0.22 and 0.31 eV in PBEsol. Its other charges were started only there, and on another site its levels may differ. Of the five sites that O has, only three were calculated.", "The study in r²SCAN has these doubts. At a charge of 0 the electron is loosely trapped. In our tests such ones came out up to 1.1 eV deeper than in HSE06, so that charge's energy and levels aren't settled. At a charge of −3, but for the move of the conduction-band bottom to HSE06's, electrons are bound hardly more deeply than in the perfect crystal, if at all, and may lie on the host. So that charge isn't counted. That charge may be the lowest in mid-gap, so the energy there isn't settled. Whether a charge more negative than −1 is stable isn't known, since that turns on an energy that this method can't give. The hybrid ran only on its structures, so a level beside a charge of −3 isn't settled here either.", "As the Fermi level rises through the gap, the defect's charge seems to go from +1 to −1, then −3. (+1/−1) lies 3.90 eV above the valence-band top and 1.49 eV below the conduction-band bottom. It takes more than one electron at once (negative U), and there the charge 0 lies 0.36 eV higher. (−1/−3) isn't settled, and came out 4.02 eV above the valence-band top and 1.38 eV below the conduction-band bottom. It takes more than one electron at once (negative U), and there the charge −2 lies 0.47 eV higher.", "Counting from the valence-band top, the study from r²SCAN's energies, in HSE06's gap of 4.1 eV, has (+1/0) at 2.80 eV; (0/−1) unsettled at 3.09 eV; (−1/−3) at 3.11 eV. That puts (+1/0) 1.29 eV and (−1/−3) 0.98 eV below HSE06's conduction-band bottom. That study's energy at a charge of 0 isn't plain r²SCAN's, whose self-interaction tends to spread a carrier. The trapped electron's energy is taken from its orbital, as calculated in the same structure without that carrier. Not all of that study's levels are settled.", "At a charge of +1, it has 3 Te at 2.64 to 3.07 Å, 2 Na at 2.70 to 2.82 Å and 5 O at 2.91 to 3.22 Å, where O had 2 Te at 1.99 to 2.08 Å, 2 Na at 2.57 Å and 4 O at 2.68 to 2.86 Å, and lies 0.3 Å off the site. At a charge of −1, it has 2 Na at 2.72 Å, 3 Te at 2.75 to 2.97 Å and 5 O at 2.85 to 3.27 Å, where O had 2 Te at 1.99 to 2.08 Å, 2 Na at 2.57 Å and 4 O at 2.68 to 3.43 Å, and lies 0.6 Å off the site, and one O atom has moved 1.1 Å away from the defect's site. At a charge of −3, it has 3 Na at 2.62 to 3.13 Å, 2 Te at 2.66 to 2.72 Å and 4 O at 2.95 to 3.08 Å, where O had 2 Te at 1.99 to 2.08 Å, 2 Na at 2.57 Å and 1 O at 2.86 Å (of which 1 Te is now 3.29 Å away), and lies 1.5 Å off the site, and 2 Te atoms have moved 0.6 to 0.8 Å off their sites.", "At a charge of −1, DD-RSH-CAM leaves a force of 1.5 eV/Å, net of any in the perfect cell, on an atom, so that state might gain up to some tenths of an eV by relaxing. With self-interaction taken out, the study in r²SCAN traps an electron 1.29 eV from the conduction-band bottom, at a charge of 0. Methods can differ by half an eV or more on such a carrier, even on one structure.", "At a charge of −3 at least one starting structure didn't settle, or rearranged the whole cell, and is left out."]}, "run_times": {"this_property": ["Our DFT code, r²SCAN DFPT permittivity and Born charges with their ground state (36 atoms, 25 k-points, further k-points of its own for the field's response): 6 s on one H100 GPU.", "Our DFT code, RPA@r²SCAN dielectric matrix at one q-point with its ground state (36 atoms, 3 k-points, 2,281 empty bands, 100 eV screening cutoff): 2.5 min on 16 vCPUs (AMD EPYC).", "Our DFT code, DD-RSH-CAM single point (36 atoms, 10 k-points): 2.6 min on 16 vCPUs (AMD EPYC).", "Our DFT code, DD-RSH-CAM's screened stand-in single point with band energies (36 atoms, 10 k-points, bands at 4 k-points): 4.5 min on 16 vCPUs (Intel Xeon).", "Our DFT code, r²SCAN single point (36 atoms, 25 k-points): 34 s on 4 vCPUs (Intel Xeon Platinum 8259CL).", "Our DFT code, HSE06 single point with band energies (36 atoms, 10 k-points, bands at 4 k-points): 4.7 min on 16 vCPUs (Intel Xeon).", "Our DFT code, r²SCAN single point with band energies (36 atoms, 36 k-points, bands at 4 k-points): 36 s on 4 vCPUs (Intel Xeon 6975P-C).", "Our DFT code, r²SCAN DFPT Γ-point phonons, permittivity and Born charges with their ground state (36 atoms, 25 k-points, further k-points of its own for the field's response): 8 s on one H100 GPU.", "pydefect, finite-size charge corrections, 30 runs: 2 to 5 s each on 4 vCPUs, summing to 94 s.", "Its runs, timed or not, include those on the perfect crystal, and the semilocal search for the defect's structures."]}}